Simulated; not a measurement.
{"formula": "HfTiPd2Cu2In2", "space_group": "P-4m2", "property": "optical response and colour of a metal", "method": {"name": "r²SCAN", "program": "dft", "known_error": "In our tests on 21 metals, its reflectance near 633 nm missed the measured one by 4 percentage points in the median, but by 19 to 28 in copper, TiN and AuAl₂, and in an earlier test by 38 in VN."}, "notes": ["The spectrum is that of independent particles, without local fields or spin–orbit coupling. The free electrons' damping isn't calculated, but taken as 0.1 eV. The transitions between bands are smeared by 0.1 eV, and their lifetimes, which would smooth peaks and dips, are left out.", "A reflectance is a flat surface's at normal incidence, and the colour is that of its mirror reflection in daylight. They and ε are means over polarisations. The film is free-standing and has that mean ε, and the sunlight is AM1.5G. The sphere is far smaller than the wavelength, and a value for a range is a mean over photon energy. The dip is the lowest clear local minimum from 390 to 750 nm, and its place is only rough.", "r²SCAN puts the filled d bands of Cu too high, so any transitions from them begin too low, in a true metal by some tenths of an eV.", "The lowest plasmon is taken as the first energy at which ε₁ rises through zero with an ε₂ under 2, or under 5 if that zero is sharp. The strongest peak of energy loss can lie far higher. Over 8 eV ε₁ often grazes zero, so the plasmon can be many eV wide, and another zero could have counted. Its energy hasn't been tested against measurement."], "structure": {"cell": {"a": 4.502, "c": 6.425}, "sites": [["Hf", "1a", 0, 0, 0], ["Ti", "1c", 0.5, 0.5, 0.5], ["Pd", "2g", 0, 0.5, 0.2564], ["Cu", "2g", 0, 0.5, 0.7398], ["In", "1b", 0.5, 0.5, 0], ["In", "1d", 0, 0, 0.5]], "relaxed_in": "r²SCAN", "starting_structure": "a calculated one from the Open Quantum Materials Database"}, "values": {"unscreened_plasma_energy_of_free_electrons_eV": 3.6, "least_unscreened_plasma_energy_over_polarisations_eV": 3.5, "polarisation_of_plasmon_and_onset": "none, as they are those of the mean ε", "lowest_plasmon_eV": 13.27, "interband_onset_eV": null, "reflectance_percent": {"450 nm": 38, "550 nm": 44, "633 nm": 46, "650 nm": 47}, "permittivity_at_633_nm": {"ε1": 2.3, "ε2": 14}, "dip_in_reflectance": {"wavelength_nm": 440, "reflectance_percent": 38}, "interband_ε2": {"0.5 eV": 18, "0.75 eV": 26, "1 eV": 37, "1.25 eV": 35, "1.5 eV": 20, "2 eV": 14, "3 eV": 12, "5 eV": 11}, "colour_CIELAB": {"L*": 72, "a*": -1, "b*": 6, "C*": 6}, "sunlight_absorbed_by_an_opaque_piece_percent": 49, "daylight_through_a_10_nm_film_percent": 32, "width_of_hyperbolic_range_eV": 0.0, "absorption_of_a_small_sphere_in_water_um2_per_um3": {"400 to 700 nm": 15, "700 to 1350 nm": 5.7}, "mean_interband_ε2_from_800_to_2500_nm": 29}, "ground_state": {"method": "r²SCAN", "program": "dft", "energy_above_hull_meV_per_atom": 21, "magnetic_order": "none"}, "notes_on_the_results": {"notes": ["The free electrons' plasma energy is 3.60 eV (3.7 across c and 3.5 along c). The mean ε₁ first rises through zero at 0.52 eV, but with an ε₂ of 30 that is too damped to count as a plasmon. The lowest zero that is sharp, or has little loss, is the plasmon at 13.27 eV.", "Up to 8 eV, the mean ε₂ of the transitions between bands has local peaks of 40 at 1.1 eV and 16 at 4.2 eV. It is already over 1 at 0.3 eV, the lowest energy that is looked at, so no onset is given. A clear window, in which it stays under 1 just above the plasmon, is looked for only where the plasmon lies under 5 eV.", "At 633 nm, depending on the polarisation, it reflects 47% across c and 43% along c, a contrast of 4 points.", "The absorption of a small sphere of it in water has no strong, clear peak between 0.5 and 5 eV, but rises to 47 μm² per μm³ by 5 eV. The sphere's plasmon needs ε₁ near −3.5 and a small ε₂.", "From 4.22 eV to 4.44 eV, ε₁ is negative for one polarisation and positive for another. But to count as hyperbolic it has to be larger in size than ε₂ in both, and no such range is 0.05 eV wide. Within that stretch it comes nearest at 4.29 eV, where ε is 1.2 + 16i across c and −1.1 + 16i along c."]}, "run_times": {"this_property": ["r²SCAN single point with independent-particle optics (8 atoms, 490 k-points, 245-point k-mesh for the optics, 131 bands, k·p interpolation between the k-points): 91 s on 4 vCPUs (AMD EPYC)."]}}